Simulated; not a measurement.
{"formula": "Ba2ZnB6O12", "space_group": "P-1", "property": "spin–orbit splittings at the band edges", "method": {"name": "r²SCAN with spin–orbit coupling", "program": "dft", "known_error": "In our tests on 11 semiconductors with no atom heavier than tellurium, r²SCAN's split-off energies were typically 5% under the measured ones (in Carrier and Wei, arXiv:cond-mat/0403409), while its gaps are usually too narrow, and its spin splittings have had only one test against measurement (Sakano et al., arXiv:1205.3005)."}, "notes": ["The bands, and so the gap, were made self-consistent with spin–orbit coupling, with no atom moved.", "The crystal has an inversion, which with time reversal keeps every level twofold, so no band's spins are split.", "Coordinates of k are in the reciprocal axes of the conventional cell.", "The remaining notes are on the crystal's structure and ground state.", "The gap in r²SCAN is typically 20 to 30% too narrow, by our tests."], "values": {"r²SCAN_gap_without_the_coupling_eV": 4.84, "r²SCAN_gap_with_the_coupling_eV": 4.84, "valence_top_at": "near k = (0.33, −0.67, 0.29)", "conduction_bottom_at": "Γ", "valence_spin_splitting_meV": 0, "valence_spin_splitting_coefficient_α_eV_Å": 0, "conduction_spin_splitting_meV": 0, "conduction_spin_splitting_coefficient_α_eV_Å": 0}, "structure": {"cell": {"a": 7.163, "b": 7.203, "c": 11.794, "alpha": 96.45, "beta": 94.33, "gamma": 119.74}, "sites": [["Ba", "2i", 0.1544, 0.3182, 0.4467], ["Ba", "2i", 0.2364, 0.4192, 0.7915], ["Zn", "2i", 0.3927, 0.8626, 0.086], ["B", "2i", 0.1226, 0.0488, 0.132], ["B", "2i", 0.1338, 0.8232, 0.8811], ["B", "2i", 0.2498, 0.4292, 0.1238], ["B", "2i", 0.2501, 0.9204, 0.3753], ["B", "2i", 0.3615, 0.8275, 0.6299], ["B", "2i", 0.4957, 0.2167, 0.6308], ["O", "2i", 0.0387, 0.3879, 0.1279], ["O", "2i", 0.0537, 0.8904, 0.3813], ["O", "2i", 0.0888, 0.9861, 0.8679], ["O", "2i", 0.1477, 0.8778, 0.1267], ["O", "2i", 0.1948, 0.6301, 0.6276], ["O", "2i", 0.2894, 0.2601, 0.1345], ["O", "2i", 0.2943, 0.7512, 0.3713], ["O", "2i", 0.3303, 0.0062, 0.6373], ["O", "2i", 0.3374, 0.86, 0.9054], ["O", "2i", 0.4127, 0.6174, 0.1072], ["O", "2i", 0.4266, 0.1296, 0.3756], ["O", "2i", 0.4612, 0.3799, 0.6265]], "relaxed_in": "r²SCAN", "starting_structure": "a measured one from the Crystallography Open Database"}, "ground_state": {"method": "r²SCAN", "program": "dft", "energy_above_hull_meV_per_atom": 11, "magnetic_order": "none"}, "notes_on_the_results": {"notes": ["Without the coupling, neither edge is a threefold level that lies clear of the other bands, so no split-off energy is given."]}, "run_times": {"this_property": ["r²SCAN+SOC single point with band energies (42 atoms, 24 k-points, with a search for the band edges over many further k-points): 45 s on 16 vCPUs (AMD EPYC)."]}}